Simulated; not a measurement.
{"formula": "RaAm2Si2S8", "space_group": "Cc", "property": "relaxed structure and formation energy", "method": {"name": "r²SCAN+rVV10", "program": "dft", "known_error": "On compounds of Pa to Cm in our tests, with or without rVV10, it missed over 50 measured formation enthalpies by 0.07 to 0.08 eV per atom and 147 volumes by 2.2% on average."}, "notes": ["DFT took every step of the relaxation. No distortion of lower symmetry was looked for, except any that an order of spins or orbitals brings, so the crystal may be unstable against one.", "The values with spin–orbit coupling rest on a further run, with no atom moved and the spins started along c. All the others leave it out. With Pa to Cm we haven't tested the coupling's effect on the formation energy against measurement, and it can differ much between functionals and between programs.", "The hull is built from a list of measured and predicted phases of these elements, in the same method. Most of those were relaxed by a learned potential and then loosely by DFT, which in a few left the potential's cell as it was.", "In our tests the cohesive energies of Th to Cm missed by up to 1 eV per atom.", "The density takes Am's mass number as 243.", "A label such as Am1 counts that element's sites, in the structure's order.", "Our list of phases has no other structure of this formula, so none was compared.", "Nearly all the compounds of Am and Ra from which the hull is built are copies of like elements' compounds, so a missing competing phase is likelier than usual.", "A partly filled 5f shell has several states in r²SCAN, and a calculation can end in one that is up to 0.1 eV per atom above the lowest, with another gap and another ranking of the magnetic orders. In our tests against measurement, r²SCAN bound trivalent americium too weakly, by about 0.8 eV for each Am atom, and tetravalent by 0.4. So it can make americium divalent where it really isn't.", "The moments on americium are the spins alone, without the orbital moment. In trivalent americium, the usual kind, the orbital moment cancels the spin, so americium may really have no moment.", "Radium and americium have no stable isotopes, so this crystal is radioactive.", "r²SCAN+rVV10 can choose the wrong magnetic order, or give one to a crystal that really has none."], "values": {"formation_energy_eV_per_atom": -1.537, "energy_above_hull_meV_per_atom": 18, "cohesive_energy_eV_per_atom": 4.7, "band_gap_eV": 0.19, "gap_is_direct": false, "least_direct_gap_eV": 0.21, "density_g_per_cm3": 5.31, "volume_Å3_per_atom": 24.66, "magnetic_order": "ferromagnetic", "kind_of_order_is_decided_in_this_method": true, "net_moment_μB_per_formula_unit": 12.0, "formation_energy_with_spin_orbit_eV_per_atom": -1.55, "band_gap_with_spin_orbit_eV": 0.18, "dimensions_of_bonding": 3, "is_polar": true, "nearest_neighbours_Å": {"Si–S": 2.11, "Am–S": 2.76, "Ra–S": 3.12}, "neighbours": {"Ra": "10 S at 3.12 to 4.06 Å and 3 Si (2 at 3.77 and 1 at 3.97 Å)", "Am1 and Am2": "8 S at 2.76 to 3.16 Å", "Si1 and Si2": "4 S at 2.11 to 2.16 Å [SiS₄ tetrahedron, angles 102 to 119°]", "S1, S5 and S7": "1 Si at 2.11 to 2.14 Å, 2 Am at 2.95 to 3.16 Å and 1 Ra at 3.16 to 3.28 Å", "S2": "1 Si at 2.16 Å, 2 Am at 2.88 and 2.98 Å and 2 Ra at 3.28 and 3.99 Å", "S3": "1 Si at 2.11 Å, 2 Am at 2.81 and 2.89 Å and 1 Ra at 3.64 Å", "S4": "1 Si at 2.15 Å, 3 Am (1 at 2.93, 1 at 2.98 and 1 at 3.11 Å) and 1 Ra at 4.06 Å", "S6": "1 Si at 2.11 Å, 1 Am at 2.92 Å and 2 Ra at 3.12 and 3.18 Å", "S8": "1 Si at 2.11 Å and 2 Am at 2.76 and 3.00 Å"}, "shortest_distances_of_other_pairs_Å": {"Am–Si": 3.46}, "lowest_mixture_of_other_formulas": [{"formula": "SiS2", "space_group": "P2_1/c", "share_of_atoms": 0.346, "formation_energy_eV_per_atom": -0.753, "structure_is_from": "the Materials Project"}, {"formula": "Ra2SiS4", "space_group": "Pnma", "share_of_atoms": 0.269, "formation_energy_eV_per_atom": -1.871, "structure_is_by_analogy": true}, {"formula": "Am3S4", "space_group": "I-43d", "share_of_atoms": 0.253, "formation_energy_eV_per_atom": -2.194, "structure_is_by_analogy": true}, {"formula": "Am10S19", "space_group": "P4_2/n", "share_of_atoms": 0.131, "formation_energy_eV_per_atom": -1.781, "structure_is_by_analogy": true}], "energy_above_that_mixture_meV_per_atom": 18}, "structure": {"cell": {"a": 15.337, "b": 9.361, "c": 10.088, "beta": 117.72}, "sites": [["Ra", "4a", 0, 0.0693, 0], ["Am", "4a", 0.1669, 0.399, 0.524], ["Am", "4a", 0.3214, 0.048, 0.0256], ["Si", "4a", 0.2353, 0.2635, 0.2479], ["Si", "4a", 0.4052, 0.224, 0.7878], ["S", "4a", 0.174, 0.2681, 1.0103], ["S", "4a", 0.1615, 0.1409, 0.3472], ["S", "4a", 0.2336, 0.4762, 0.3171], ["S", "4a", 0.2574, 0.1485, 0.7136], ["S", "4a", 0.373, 0.1618, 0.3272], ["S", "4a", 0.3811, 0.4236, 0.6803], ["S", "4a", 0.4824, 0.2222, 0.027], ["S", "4a", 0.4903, 0.0941, 0.7212]], "relaxed_in": "r²SCAN+rVV10", "before_relaxation": {"source": "a guess, made by putting other elements into another crystal's structure, with its cell estimated from like compounds, by learned potentials and a fit to DFT's volumes", "space_group": "Cc", "cell": {"a": 15.684, "b": 9.3, "c": 10.32, "beta": 119.03}, "sites": [["Ra", "4a", 0, 0.0737, 0], ["Am", "4a", 0.1719, 0.4019, 0.5039], ["Am", "4a", 0.3271, 0.0601, 0.0109], ["Si", "4a", 0.2412, 0.2653, 0.2328], ["Si", "4a", 0.4095, 0.2281, 0.7719], ["S", "4a", 0.1722, 0.2636, 0.9945], ["S", "4a", 0.1741, 0.1395, 0.3361], ["S", "4a", 0.2328, 0.482, 0.2973], ["S", "4a", 0.2638, 0.1495, 0.7006], ["S", "4a", 0.38, 0.1698, 0.3053], ["S", "4a", 0.388, 0.4364, 0.6748], ["S", "4a", 0.4903, 0.2207, 0.0104], ["S", "4a", 0.492, 0.0974, 0.7032]]}}, "notes_on_the_results": {"notes": ["Through its 10 S, Ra shares faces with 2 Am, edges with 2 Ra, 5 Am and 4 Si, and corners with 3 Am and 2 Si. Through its 8 S, Am1 shares a face with 1 Ra, edges with 3 Ra, 1 Am and 4 Si, and corners with 1 Ra and 6 Am. Through its 8 S, Am2 shares a face with 1 Ra, edges with 2 Ra, 3 Am and 4 Si, and corners with 2 Ra and 4 Am. Through its 4 S, each Si shares edges with 2 Ra and 4 Am, and a corner with 1 Ra.", "The formation energy is relative to bcc Ra, double hcp Am (antiferromagnetic in r²SCAN+rVV10, unlike the real metal), diamond Si and orthorhombic S₈.", "The SiS₂ in the mixture lies 7 meV per atom below a measured form, which is in space group Ibam (COD 1010272).", "The relaxed crystal is itself among the listed phases, one built by analogy with a form of BaLa₂Si₂S₈.", "The band gap is indirect, from the zone-boundary point k = (0.5, 0.5, −0.5) to the zone-boundary point k = (0.5, 0.5, 0). Both edges of the gap belong to the majority spin. The least direct gap within one spin lies at the zone-boundary point k = (0.5, 0.5, 0). r²SCAN puts the filled 5f levels of americium too high and the empty ones too low, so the real gap may be much wider than r²SCAN's. Here k is in the reciprocal axes of the conventional cell.", "Spin–orbit coupling changes the gap by at most a third, and on average narrows the direct gaps by under a third of the least one, so the bands are taken not to be inverted by it."]}, "run_times": {"relaxation_and_ground_state": ["r²SCAN+rVV10 single point, 18 runs (spin-polarised): from 2.2 min (26 atoms, 36 k-points, light settings) to 34 min (52 atoms, 40 k-points) on 16 vCPUs, summing to 2.0 h.", "r²SCAN+rVV10 relaxation (26 atoms, 36 k-points, spin-polarised, 9 steps): 19 min on 16 vCPUs (Intel Xeon).", "r²SCAN+rVV10 single point with band energies, 4 runs (26 atoms, spin-polarised): from 3.8 min (24 k-points, bands at 15 k-points) to 9.6 min (80 k-points, bands at 76 k-points) on 16 vCPUs (Intel Xeon), summing to 28 min.", "r²SCAN+rVV10+SOC single point with band energies, 2 runs (26 atoms, 24 k-points): 22 min (bands at 15 k-points) and 58 min (with a search for the band edges over many further k-points) on 16 vCPUs.", "Together these used 67 vCPU-hours."]}}